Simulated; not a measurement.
{"material": "amorphous Y₅₄Hf₃₄Ti₁₂ oxide", "nominal_atomic_percent": {"Hf": 12.45, "O": 63.37, "Ti": 4.4, "Y": 19.78}, "how_its_cells_were_made": "The learned potential PET-MAD-S 1.6 cooled 6 melts of about 101 atoms (starting temperature 4300 to 4400 K) at 94 to 290 K/ps, with its pressure corrected to DFT's, to 45% of their starting temperature, and then to 300 K in a few ps. VASP, in r²SCAN+rVV10 without spin, then relaxed each glass's atoms and volume at 0 K. Springs kept the hot anions from pairing. So fast a quench leaves more disorder than a real glass has, and the composition may really crystallise or unmix.", "cell": "Number 4 of 6. One cell's values scatter about the glass's.", "atoms_in_the_cell": {"Hf": 12, "O": 64, "Ti": 5, "Y": 20}, "structure": {"method": "A learned potential's quench, last relaxed in r²SCAN+rVV10 by our DFT code.", "cubic_cell_side_angstrom": 11.117, "positions_angstrom": {"Hf": [[5.74, 10.63, 7.79], [10.45, 0.2, 4.06], [6.14, 3.09, 6.68], [0.61, 8.92, 5.33], [9.17, 4.86, 0.73], [0.79, 9.05, 9.48], [0.39, 6.25, 7.3], [2.92, 0.14, 5.52], [5.22, 6.26, 0.99], [3.69, 5.24, 6.02], [1.28, 5.68, 3.85], [9.38, 6.91, 9.43]], "O": [[3.65, 10.43, 7.19], [9.45, 6.74, 7.4], [3.74, 9.93, 1.92], [0.08, 4.68, 0.19], [0.32, 6.78, 9.27], [8.91, 1.82, 10.36], [4.14, 0.95, 4.21], [9.66, 8.89, 9.3], [3.07, 6.3, 4.24], [5.79, 1.16, 6.64], [0.62, 8.6, 0.27], [3.95, 1.73, 1.64], [6.18, 10.71, 0.48], [0.85, 11.09, 5.52], [2.36, 6.08, 7.3], [0.2, 10.91, 8.99], [4.84, 3.79, 5.19], [8.5, 5.11, 3.49], [7.1, 2.82, 8.51], [0.91, 8.49, 7.33], [2.29, 4.95, 10.02], [8.97, 4.79, 9.81], [5.39, 3.15, 10.51], [7.77, 3.23, 5.53], [10.86, 0.61, 2.12], [7.46, 10.78, 9.01], [2.92, 2.59, 10.0], [4.78, 0.31, 9.4], [5.71, 9.53, 3.89], [0.44, 2.75, 8.97], [0.25, 6.82, 5.25], [8.31, 8.14, 2.87], [3.43, 7.1, 1.33], [9.67, 3.23, 1.89], [9.18, 10.01, 0.69], [2.46, 1.66, 6.75], [5.84, 8.01, 0.4], [0.21, 9.52, 3.41], [1.42, 4.02, 2.66], [10.6, 4.41, 6.88], [7.25, 9.55, 6.74], [9.36, 6.84, 0.44], [1.65, 1.55, 3.47], [8.43, 0.35, 3.83], [10.43, 2.3, 4.22], [7.57, 7.1, 5.17], [4.8, 5.62, 10.2], [6.59, 2.15, 2.04], [7.4, 7.1, 9.36], [4.47, 4.12, 7.8], [4.43, 4.38, 2.02], [2.68, 8.28, 9.55], [0.95, 2.1, 0.65], [4.74, 6.93, 6.32], [2.21, 10.69, 10.66], [5.73, 6.68, 2.96], [9.83, 9.74, 5.56], [2.64, 9.14, 5.04], [7.09, 5.03, 0.74], [9.83, 1.4, 7.04], [0.58, 6.7, 2.33], [5.25, 8.74, 8.5], [7.01, 5.16, 7.25], [1.98, 4.16, 5.25]], "Ti": [[0.27, 2.59, 2.43], [5.18, 3.0, 1.22], [3.85, 4.13, 9.54], [7.48, 6.64, 3.42], [1.17, 3.44, 10.43]], "Y": [[10.39, 0.5, 11.04], [3.32, 8.19, 7.46], [8.25, 2.62, 3.51], [2.63, 0.81, 8.85], [5.49, 0.09, 2.55], [9.34, 2.89, 8.51], [6.76, 4.86, 9.48], [1.54, 6.57, 0.28], [0.53, 2.48, 6.21], [2.16, 0.27, 1.64], [3.34, 2.99, 3.66], [4.04, 8.2, 3.38], [7.73, 9.47, 4.63], [7.55, 9.16, 10.72], [4.21, 9.43, 10.8], [10.25, 8.43, 1.82], [6.74, 1.29, 10.29], [8.71, 5.23, 5.85], [9.35, 10.49, 7.66], [6.67, 7.43, 7.28]]}}, "density": {"method": "The volume that VASP's r²SCAN+rVV10 gave after the learned potential's quench.", "known_error": "It was 4% from the measured density (root mean square) in 45 oxide glasses and dense films.", "g_per_cm3": 6.26}, "thermal_conductivity": {"method": "Calculated by the harmonic theory of Allen and Feldman, in r²SCAN+rVV10 without spin, by our plane-wave PAW DFT code. That relaxed the cell's atoms again at its volume, to 0.003 eV/Å, and found its force constants by perturbation theory, at 500 eV and Γ. They were interpolated to 4×4×4 wavevectors, with the long-ranged forces of the Born charges. A mode's diffusivity sums its couplings to the others by the heat flux, and we gave that sum's delta function a Gaussian's standard deviation of 1 meV, which is four spacings of the lower half of the modes. The modes have Bose–Einstein statistics, and the structure is frozen at every temperature. Anharmonicity, the long free paths of sound waves, any electrons' heat and a film's interfaces are left out.", "known_error": "It usually reads low, and it failed its check on films. For about 55 bulk oxide glasses at room temperature, it gave a median 0.8 of the measured value, and 0.65 to 1.1 for eight in ten. About a quarter of those were measured as diffusivities, which we multiplied by our own heat capacities. For 19 oxide and nitride films the median was 0.8 too, but that range was 0.5 to 1.6, and it predicted the changes between one laboratory's films no better than assuming none. In–Zn and In–Ga–Zn oxides read 0.45 to 0.75, and no oxide of Hf or Zr could be checked. Other temperatures are nearly unchecked, and the cold values can be much lower still, as Si₃N₄'s was at 100 K.", "at_300_k_w_per_m_k": 0.829, "along_x_y_and_z_at_300_k_w_per_m_k": [0.861, 0.837, 0.788], "by_temperature_w_per_m_k": {"100 K": 0.425, "150 K": 0.584, "200 K": 0.696, "250 K": 0.774, "300 K": 0.829, "400 K": 0.895, "500 K": 0.932, "600 K": 0.953}}, "dielectric_response": {"method": "Perturbation theory in r²SCAN+rVV10 by our DFT code, on a shifted 2×2×2 mesh, with the ions' part from the harmonic modes at Γ. One soft mode can dominate that part in a cell.", "known_error": "These weren't themselves checked against measurements. In 356 oxide cells both constants were a median 2% above those of a method in VASP, whose static constant erred by about 25% against measured oxides. That one was 1.6 to 1.8 times too high for five of nine films with much La or Zr, and only 0.4 to 0.6 of the four highest measured constants, those of Nb₂O₅, SrTa₂O₆, LaLuO₃ and a bismuth borate.", "electronic_dielectric_constant": 4.08, "static_dielectric_constant": 17.9, "mean_born_charges_e": {"Hf": 4.82, "O": -2.43, "Ti": 4.17, "Y": 3.83}}, "notes_on_the_results": {"remarks": ["2 of the 6 melts showed Bragg peaks at first, and ended amorphous only when cooled again, faster."]}, "run_times": ["r²SCAN+rVV10 relaxation, perturbation theory with a field and Allen–Feldman sums in our DFT code (101 atoms): 729 s on 16 vCPUs (AMD EPYC)."]}